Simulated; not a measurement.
{"formula": "W3B", "space_group": "Cmcm", "property": "surface energy and work function", "of": {"face": "(1 0 0)", "termination": "W3B, with W3B at 1.56 Å beneath it as cut"}, "method": {"name": "r²SCAN on a slab", "program": "dft", "known_error": "In our r²SCAN tests, work functions were 0.2 eV too low on average and up to 0.7 (37 faces of 16 crystals), and five elements' mean surface energies within 21% of measurement; compounds' are untested."}, "notes": ["The surface stress is rough: in our test on one face of a metal, it went from 0.8 to 1.9 N/m with the mesh and the thickness.", "The cut breaks 47.1 W–W (2.64 to 3.12 Å) and 17.6 W–B (2.30 to 2.38 Å) bonds per nm², for the two new faces together.", "The slab is bare and stoichiometric. A learned potential (PET-OMat) chose its cut and starting positions, from which r²SCAN relaxed it. A reconstruction may have been missed, and no other thickness was tried.", "The values leave out spin–orbit coupling."], "structure": {"cell": {"a": 3.122, "b": 9.219, "c": 7.377}, "sites": [["W", "4c", 0, 0.0607, 0.25], ["W", "8f", 0, 0.356, 0.0573], ["B", "4c", 0, 0.7559, 0.25]], "relaxed_in": "r²SCAN", "starting_structure": "a calculated one from the Alexandria database", "slab": {"atoms": 56, "thickness_A": 10.9, "surface_cell": {"a": 7.38, "b": 9.22, "gamma": 90.0}}}, "values": {"surface_energy_J_per_m2": 3.95, "work_function_eV": 4.23, "tensile_surface_stress_averaged_over_directions_N_per_m": 2.2, "outer_atoms_move_out_from_slab_middle_A": {"W": {"least": -0.32, "greatest": -0.07}, "B": -0.09}}, "ground_state": {"method": "r²SCAN", "program": "dft", "energy_above_hull_meV_per_atom": 77, "magnetic_order": "none"}, "run_times": {"this_property": ["The learned potential PET-OMat, first guess at the structure, which DFT may not use (8 atoms): 9 s on 4 vCPUs (Intel Xeon).", "The learned potential PET-OMat, screening and relaxations of candidate slabs, 3 runs (at most 112 atoms): from 26 s (1 face) to 3.4 min (13 faces) on 16 vCPUs, summing to 4.4 min.", "r²SCAN relaxation in a fixed cell (24 atoms, 60 k-points, cell with vacuum, 5 steps): 63 s on 4 vCPUs (AMD EPYC).", "r²SCAN single point, 2 runs: 39 s (8 atoms, 2,160 k-points) and 83 s (24 atoms, 144 k-points, cell with vacuum) on 4 vCPUs.", "r²SCAN relaxation in a fixed cell, 2 runs (cell with vacuum): 56 s (16 atoms, 144 k-points, 7 steps) and 75 s (56 atoms, 20 k-points, 9 steps) on 16 vCPUs (Intel Xeon).", "r²SCAN single point, 4 runs: from 17 s (8 atoms, 2,916 k-points) to 49 s (56 atoms, 48 k-points, cell with vacuum) on 16 vCPUs, summing to 2.1 min.", "Together these used 2.5 vCPU-hours.", "These runs were for 3 cuts of its faces together."]}}